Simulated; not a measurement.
{"formula": "Sn", "space_group": "I4_1/amd", "property": "dilute substitutional solute", "of": {"solute": "Al"}, "method": {"name": "r²SCAN supercell, relaxed in a fixed cell and corrected for its strain", "program": "dft", "known_error": "In pure non-magnetic metals, plain r²SCAN missed 22 measured heats of solution by 0.13 eV on average and up to 0.5, 32 changes of volume by 0.6 Å³ and up to 3.8, with transition metals' the worst, and 18 bindings with a vacancy by 0.07 eV and up to 0.2, and all three heats at saturation were 0.3 to 0.7 eV too high."}, "notes": ["One atom of Al took the place of one of Sn in a supercell of 48 atoms that repeats every 11.8 Å, and the atoms were relaxed in the fixed cell.", "No site between the atoms was calculated. Each relaxation kept its starting symmetry, so a lower form with less would have been missed. Zero-point motion and the entropy of vibrations are left out.", "The values leave out spin–orbit coupling.", "The remaining notes are on the crystal's structure and ground state.", "A real form can lie above another if it is made at high pressure or temperature. DFT can also misrank two forms, as r²SCAN puts rutile above anatase, and hcp Co above bcc.", "r²SCAN puts grey tin, the reference for Sn, about 0.1 eV per atom too far below white tin, the metal (against the real difference in Mehl et al., arXiv:2010.07168). So a metal's formation energy can be about 0.1 eV too high for each Sn atom, as our fit to measured intermetallics also finds, with a wide scatter. That changes its energy above the hull only where elemental Sn is a competing phase."], "caution": "The crystal's structure or ground state is in some doubt; see the notes after the results.", "values": {"replaces": "Sn", "heat_of_solution_from_its_element_eV": 0.38, "the_same_with_the_replaced_atom_put_in_its_reference_form_eV": 0.25, "heat_of_solution_at_saturation_eV": null, "change_of_volume_Å3_per_solute_atom": -9.7, "strongest_binding_with_a_neighbouring_vacancy_eV": -0.07}, "structure": {"origin_choice": 2, "cell": {"a": 5.881, "c": 3.19}, "sites": [["Sn", "4a", 0, 0.75, 0.125]], "relaxed_in": "r²SCAN", "starting_structure": "a measured one from the Crystallography Open Database"}, "ground_state": {"method": "r²SCAN", "program": "dft", "energy_above_hull_meV_per_atom": 126, "magnetic_order": "none"}, "notes_on_the_results": {"notes": ["Its heat of solution is 0.25 eV, counted from fcc Al (space group Fm-3m). None of the compounds of Al that were calculated would form first, so the heat at saturation is the same. The higher that is, the less dissolves. The heats in these notes put the replaced atom in its element's reference form, which by this method lies 126 meV per atom below the host. That lowers them by as much, or by more where a compound sets one. The heat at saturation isn't settled for this form of the host, and is only for information.", "Relaxing moves the nearest atoms: 6 Sn by 0.13 Å inwards on average. By the cell's stress and the host's bulk modulus, each atom of Al would shrink the crystal by 9.7 Å³, or 35% of a mean atom's volume. No moment was put on the solute.", "Its binding energy with a vacancy of Sn at 3.19 Å is −0.07 eV, so they repel. There the Al moves 0.13 Å away from the empty site. With other neighbours it is −0.09 eV for Sn at 3.05 Å. Each is counted from the solute and the vacancy in cells of their own, with every cell corrected for its strain.", "The remaining notes are on the crystal's structure and ground state.", "Another structure of this formula, a measured one (COD 9008568) in space group Fd-3m, lies 126 meV per atom below the crystal."]}, "run_times": {"this_property": ["Choice of a supercell: 3 s on 16 vCPUs (Intel Xeon).", "r²SCAN single point, 3 runs (2 atoms, 3,000 k-points): 8 s each on 4 vCPUs (AMD EPYC), summing to 24 s.", "r²SCAN single point, 4 runs (5×5×5 k-mesh): from 89 s to 3.1 min (both of those: 47 atoms) on 16 vCPUs (AMD EPYC), summing to 8.4 min.", "r²SCAN relaxation in a fixed cell, 8 runs (16 k-points): from 31 s (48 atoms, 4 steps) to 71 s (47 atoms, 6 steps) on 16 vCPUs (AMD EPYC), summing to 5.6 min.", "Together these used 3.8 vCPU-hours.", "Its runs, timed or not, include those on the perfect crystal, but not any shared ones behind its elements' energies and its competing phases."]}}